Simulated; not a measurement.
{"formula": "SrMgSn", "space_group": "P4/nmm", "property": "Bader charges", "method": {"name": "r²SCAN, with Bader's analysis of the density", "program": "our DFT code", "known_error": "In our tests on over 100 crystals, our DFT code's and VASP's mean charges of an element differed by 0.01 e in the median, and by about 0.3 e at most, in perchlorates, where our DFT code's match a calculation with all the electrons."}, "notes": ["A Bader charge is not an oxidation state: in a salt it's usually smaller, and in an alloy it also counts how the atoms share the space.", "Our own script averages the atoms' charges, and gives any maximum of the density on a bond between two like atoms of a non-metal or metalloid to those atoms.", "Electrons between the atoms, as in an electride, count as an atom's unless the density has a maximum there.", "The values leave out spin–orbit coupling."], "caution": "The crystal's structure or ground state is in some doubt; see the notes after the results.", "values": {"mean_charges_e": {"Sr": 1.34, "Mg": 1.43, "Sn": -2.78}, "mean_basin_volumes_Å3": {"Sr": 22.8, "Mg": 8.4, "Sn": 59.5}}, "structure": {"origin_choice": 2, "cell": {"a": 4.785, "c": 7.931}, "sites": [["Sr", "2c", 0.25, 0.25, 0.3358], ["Mg", "2a", 0.75, 0.25, 0], ["Sn", "2c", 0.25, 0.25, 0.7747]], "relaxed_in": "r²SCAN", "starting_structure": "a calculated one from the Alexandria database"}, "ground_state": {"method": "r²SCAN", "program": "our DFT code", "energy_above_hull_meV_per_atom": 0, "magnetic_order": "none"}, "notes_on_the_results": {"notes": ["The remaining notes are on the crystal's structure and ground state.", "The ground state's bands, in r²SCAN, touch or overlap only slightly, and that functional can close a real gap."]}, "run_times": {"this_property": ["Our DFT code, r²SCAN single point with Bader charges (6 atoms, 512 k-points): 13 s on 4 vCPUs (AMD EPYC)."]}}